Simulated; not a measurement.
{"kind": "the pinning of a ferroelectric domain wall by a point defect", "material": "Hf₀.₅Zr₀.₅O₂ (ordered, in planes that alternate along c)", "phase": "the polar orthorhombic phase (Pca2₁), with its long axis a, its polar and spacer layers of oxygen stacked along b, and its polar axis c. Its non-polar parent is taken as the cubic fluorite", "condition": "on its own relaxed lattice", "wall": "180° wall on (100), with the tetragonal pattern reversed and the polar layers in register", "domains": "B is A under the operation (a,b,−c) about a cation's site of the cubic fluorite. The tetragonal pattern is the oxygen columns' alternating shift along a.", "route": "As the wall moves, the threefold oxygens pass through the cations' plane, into the next tetrahedron along c.", "defect": "N in place of O, with a charge of −1", "site": "at (0.25, 0.25, 0.25) of the non-polar parent's cell. The oxygen's site has 4 cation neighbours in A and 4 in B", "method": "Plane-wave PAW DFT at 0 K, with no applied field and no zero-point energy, in our DFT code, whose builds are named with the runs below. The main method is r²SCAN+rVV10, on whose forces the structures were relaxed. The periodic cell has 192 sites and two walls, and is 42 Å long. Its vectors are held at the clean cell's, midway through a step. The defect repeats every 7.1 Å along the wall, one to 51 Å², and every energy is for that area. A uniform background balances its charge, with no correction. Its images make a charged sheet, whose field can attract a wall that is more polarisable than a domain. One wall was put at 6 places, 2.6 Å apart. At each, the defect began on its own site, wherever the switching had carried that, and its diffusion wasn't searched. Deep in a domain the defect lies 10.4 Å or more from either wall. Each time DFT relaxed it, the learned potential PET-MAD then relaxed 11 shaken copies, and DFT tried the lowest other forms that it found, and those from the wall's other places, if any. PET-MAD also relaxed up to 12 starts each time with one nearby oxygen moved by about 1 Å. DFT tried up to three low forms from those, and any like forms from the other places, short of a hop, which lowered none of the structures. The cell's second wall has a slightly higher form than the first, and fell out of it in 1 of the relaxations. Each time it was put back and the cell relaxed again, so that its fall wouldn't count as the defect's. A wall's stated distance leaves out any slide or lean of under a fifth of a step. At its lowest place, the host's moves and any empty site count from a clean cell whose wall lies only about there, which can shift them by 0.1 Å or more. A climbing elastic band joins each place to the next. It began on the clean wall's path, and on another too where PET-MAD found a lower one from other orders of the moving rows. The values in r²SCAN, PBEsol, LDA and HSE06 are single points on the main method's structures, stretched to each one's own lattice, which tend to agree better than separate relaxations would. Our DFT code's energies are on a shifted 2×2×1 k-mesh, at a cutoff of 540 eV (510 in HSE06). Its search for lower electronic states was on for each of those points, which were closed shells, without spin.", "numerical_checks": "For 55 cases in AlN, GaN and ZnO, a cell of 1.5 or 2 times the area, with longer columns, changed 54 bindings by 0.012 eV on average (7% of their mean size, and 0.15 eV at most, though some under 0.04 eV rose by half or more), and one by 0.22 eV, or 46% (GaN's N vacancy with a charge of +3, which took another form in the wider cell). But the barrier through the defect, less the clean wall's, fell in 46 of the 47 that have one, on average by about 100% of its mean size, and in nine enough to change its sign. For three defects in PbTiO₃, at 2.25 times the area, those two changes were 27% and 87%. For six at HfO₂'s Pbca wall, at twice the area, they were 7% and 104%, and for a charged vacancy the second changed sign. At another of HfO₂'s (010) walls three bindings fell by 8 to 38%, most for a charged vacancy that had held the wall partway through a step. So barriers, and such bindings, hold only for the cell that is named. Other walls of fluorites, and the niobates, hadn't been compared so. In 16 cases VASP's bindings on the same structures differed by 4% on average. Three times as many shaken copies changed none of 15 defects in AlN, HfO₂ and PbTiO₃ by over 1 meV, but shakes can miss a lower form altogether. Only fluorites can have had such starts, and the method says if they did. ", "series": ["The 180° wall on (100), with the tetragonal pattern reversed and the polar layers in register, moving so that the threefold oxygens pass through the cations' plane, into the next tetrahedron along c, in Hf₀.₅Zr₀.₅O₂ (ordered, in planes that alternate along c), on its own relaxed lattice, with a defect at (0.25, 0.25, 0.25) of the non-polar parent's cell, in a supercell of 192 sites, changing the defect", "The 180° wall on (100), with the tetragonal pattern reversed and the polar layers in register, moving so that the threefold oxygens pass through the cations' plane, into the next tetrahedron along c, with N in place of O, with a charge of −1, at (0.25, 0.25, 0.25) of the non-polar parent's cell, in a supercell of 192 sites, changing the crystal"], "lab_check": "No measured wall energy, barrier or binding energy was found for HfO₂ or ZrO₂, so these values are unchecked. Of the first twelve 180° walls calculated in Hf₀.₅Zr₀.₅O₂, the main method's lowest is the one that is locally Pbca, which is the one that has been imaged (PMC8814215). That is a weak test, since earlier calculations agree. A preprint's line scans find more La at two of HfO₂'s walls than in the domains (arXiv:2603.15041), and our mark, set beforehand, was that La paired with a vacancy binds by over 0.05 eV at more than half of the walls. It does so at four of the six that were calculated, one of them by only 0.07 eV, and the other two give no binding, since the vacancy hops. That too is weak, as it tests only a sign, and our rule for telling a hop was settled after those runs.", "frame": "The wall lies in the xy plane, with the domain A above it and B below, and a step moves it upwards, so that B grows. From the non-polar parent, A's cations are shifted against its anions towards +x, and B's towards −x, and at a 90° wall both towards +z as well. A row is a line of atoms along x.", "meanings": "The binding energy is how far the lowest of the wall's places lies below the defect deep in the domain that it prefers. It's about zero or negative for a defect that repels the wall. It's counted from the named site, and another may be far lower even in a domain. The highest climb is the largest rise from any place to a later one as the wall passes, where steps beyond those calculated are taken to have the clean barrier.", "binding_energy_eV": {"r²SCAN+rVV10": -0.004, "r²SCAN": -0.005, "PBEsol": -0.002, "LDA": -0.002, "HSE06": -0.004}, "energy_deep_in_B_less_that_deep_in_A_eV": {"r²SCAN+rVV10": -0.004, "r²SCAN": -0.004, "PBEsol": -0.007, "LDA": -0.005, "HSE06": -0.004}, "clean_wall's_barrier_eV": {"r²SCAN+rVV10": 0.112, "r²SCAN": 0.105, "PBEsol": 0.116, "LDA": 0.138, "HSE06": 0.106}, "barrier_of_the_step_through_the_defect_upwards_and_downwards_eV": {"r²SCAN+rVV10": [0.031, 0.168], "r²SCAN": [0.024, 0.164], "PBEsol": [0.036, 0.177], "LDA": [0.048, 0.194], "HSE06": [0.035, 0.177]}, "highest_climb_to_pass_the_defect_upwards_and_downwards_eV": {"r²SCAN+rVV10": [0.261, 0.265], "r²SCAN": [0.261, 0.265], "PBEsol": [0.255, 0.261], "LDA": [0.274, 0.279], "HSE06": [0.264, 0.268]}, "agreement": "Every method puts the defect's binding energy to the wall within 0.02 of zero. Every method puts the barrier of the step through the defect, as the mean of its two directions, less the clean wall's within 0.02 of zero. The methods agree on the sign of the highest climb to pass the defect, in the harder direction, less the clean wall's barrier, and span 13% of the largest value.", "as_the_wall_passes": {"states": ["defect deep in A", "wall 5.2 Å below the defect", "top of band 1", "wall 2.6 Å below the defect", "top of band 2", "wall 0.1 Å above the defect", "top of band 3", "wall 2.7 Å above the defect", "top of band 4", "wall 5.3 Å above the defect", "top of band 5", "wall 7.9 Å above the defect", "defect deep in B"], "energies_eV": {"r²SCAN+rVV10": [0.0, 0.022, 0.179, 0.062, 0.261, 0.196, 0.227, 0.059, 0.126, 0.017, 0.101, 0.001, -0.004], "r²SCAN": [0.0, 0.025, 0.177, 0.066, 0.261, 0.201, 0.225, 0.061, 0.121, 0.019, 0.094, 0.001, -0.004], "PBEsol": [0.0, 0.02, 0.174, 0.056, 0.255, 0.188, 0.225, 0.047, 0.118, 0.01, 0.097, -0.005, -0.007], "LDA": [0.0, 0.017, 0.19, 0.054, 0.274, 0.194, 0.242, 0.048, 0.139, 0.011, 0.12, -0.004, -0.005], "HSE06": [0.0, 0.026, 0.18, 0.065, 0.264, 0.202, 0.236, 0.059, 0.119, 0.018, 0.09, 0.0, -0.004]}}, "in_r²SCAN+rVV10": {"clean_wall_energy_mJ_per_m2": 250, "single_domain": {"lattice_Å": {"a": 5.251, "b": 5.039, "c": 5.063}, "change_of_polarisation_as_the_wall_passes_by_Berry_phases_µC_per_cm2": 134.4}, "deep_in_A": {"N in place of O": {"distances_to_the_nearest_counter_ions_Å": [2.07, 2.1, 2.16, 2.17], "Bader_charge": -1.7}, "furthest_move_of_a_host_atom": "Zr, by 0.08 Å"}, "deep_in_B": {"N in place of O": {"distances_to_the_nearest_counter_ions_Å": [2.08, 2.1, 2.16, 2.18], "Bader_charge": -1.7}, "furthest_move_of_a_host_atom": "O, by 0.07 Å"}, "at_the_lowest_of_the_wall's_places": {"N in place of O": {"distances_to_the_nearest_counter_ions_Å": [2.08, 2.1, 2.16, 2.17], "Bader_charge": -1.7}, "furthest_move_of_a_host_atom": "O, by 0.07 Å"}}, "from_the_last_filled_level_to_the_first_empty_one_on_the_k-mesh_deep_in_A_deep_in_B_and_at_the_lowest_place_eV": {"about": "The charged sheet bends the bands across this cell, which can narrow these by 1 eV or more, and in a squat cell its images can widen them. So they're neither the crystal's gap nor a lone defect's level.", "r²SCAN+rVV10": [3.46, 3.46, 3.45], "HSE06": [4.38, 4.38, 4.36], "with_the_walls_and_no_defect": {"r²SCAN+rVV10": 4.36, "HSE06": 5.48}}, "structure_in_r²SCAN+rVV10": {"about": "The atoms within 3.9 Å of the defect at the lowest of the wall's places, in Å from it.", "atoms": ["N 0.000 0.000 0.000", "Hf -1.245 -0.941 1.372", "Zr 1.244 1.333 1.047", "Zr 1.235 -0.935 -1.499", "Hf -1.248 1.340 -1.173", "O 0.568 2.394 -0.714", "O -2.565 0.007 -0.148", "O 2.577 0.011 -0.154", "O -0.016 0.439 -2.659", "O -0.014 0.390 2.674", "O 0.568 -1.968 1.948", "O 0.593 -2.722 -0.727", "O -1.978 2.381 0.547", "O -1.934 -2.661 0.534", "O -1.954 -1.955 -2.100", "O 2.529 0.371 2.484", "O -2.531 0.395 2.482", "O 0.546 3.079 1.928", "O 2.530 0.423 -2.772", "O -2.528 0.410 -2.784", "O 0.556 -1.932 -3.341"]}, "run_times": ["r²SCAN+rVV10 relaxation of the unit cell in our DFT code, with starts or steps proposed by the learned potential PET-MAD, and its Berry phases (12 atoms): 55 s on 8 vCPUs (AMD EPYC).", "r²SCAN+rVV10 relaxations and elastic bands of a clean wall in our DFT code, with starts or steps proposed by the learned potential PET-MAD and a rough term for long-range fields (96 atoms): 1,049 s on 16 vCPUs (AMD EPYC).", "r²SCAN+rVV10 single points in our DFT code, with a search for lower electronic states, 3 runs (96 to 192 atoms): 514 to 3,062 s each on 16 vCPUs (AMD EPYC, Intel Xeon, Intel Xeon 6975P-C).", "r²SCAN+rVV10 relaxations and elastic bands of the clean wall in the defect's cell, in our DFT code, with starts or steps proposed by the learned potential PET-MAD (192 atoms): 2,527 s on 32 vCPUs (AMD EPYC).", "r²SCAN+rVV10 relaxations of the defect with the wall at one place, in our DFT code, with starts or steps proposed by the learned potential PET-MAD, 9 runs (192 atoms): 113 to 893 s each on 16 vCPUs (AMD EPYC, Intel Xeon).", "r²SCAN+rVV10 relaxations in our DFT code, where the defect's forms at the wall's places differed, from each other's: 6 s on 16 vCPUs (AMD EPYC).", "a search by the learned potential PET-MAD for forms of the defect with one anion moved far, and r²SCAN+rVV10 relaxations in our DFT code of any low ones, 8 runs (192 atoms): 102 to 281 s each on 16 vCPUs (AMD EPYC, AMD EPYC 9755, Intel Xeon, Intel Xeon 6975P-C).", "r²SCAN+rVV10 elastic bands of one step of the wall, in our DFT code, with starts or steps proposed by the learned potential PET-MAD, 5 runs (192 atoms): 1,090 to 2,816 s each on 16 vCPUs (AMD EPYC, Intel Xeon, Intel Xeon Platinum 8488C).", "r²SCAN relaxation of the unit cell in our DFT code, with starts or steps proposed by the learned potential PET-MAD, and its Berry phases (12 atoms): 61 s on 8 vCPUs (AMD EPYC).", "r²SCAN single points in our DFT code, with a search for lower electronic states, 2 runs (192 atoms): 1,567 to 2,101 s each on 16 vCPUs (AMD EPYC).", "PBEsol relaxation of the unit cell in our DFT code, with starts or steps proposed by the learned potential PET-MAD, and its Berry phases (12 atoms): 62 s on 8 vCPUs (AMD EPYC).", "PBEsol single points in our DFT code, with a search for lower electronic states, 2 runs (192 atoms): 370 to 558 s each on 16 vCPUs (AMD EPYC, Intel Xeon).", "LDA relaxation of the unit cell in our DFT code, with starts or steps proposed by the learned potential PET-MAD, and its Berry phases (12 atoms): 55 s on 8 vCPUs (AMD EPYC).", "LDA single points in our DFT code, with a search for lower electronic states, 2 runs (192 atoms): 584 to 613 s each on 16 vCPUs (AMD EPYC, Intel Xeon).", "HSE06 relaxation of the unit cell in our DFT code, with starts or steps proposed by the learned potential PET-MAD (12 atoms): 60 s on 8 vCPUs (AMD EPYC).", "HSE06 single points in our DFT code, with a search for lower electronic states (192 atoms): 3,895 s on 32 vCPUs (AMD EPYC).", "HSE06 single points in our DFT code, with a search for lower electronic states (192 atoms): 301 s on one H100."]}